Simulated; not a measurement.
{"formula": "SrAg2O2", "space_group": "I4_1/amd", "property": "Seebeck coefficient against doping and temperature", "of": {"carriers": "electrons"}, "method": {"name": "Boltzmann equation at a constant relaxation time, on HSE06's bands with spin–orbit coupling, as our own script fitted them to its levels and r²SCAN's", "program": "The DFT code and BoltzTraP2 26.3.1", "known_error": "In our only tests with gaps over 1 eV in r²SCAN, on three oxides and TiCoSb, whose gaps reach 2.2 eV, it fell short of all 14 measured coefficients, typically by a third."}, "notes": ["BoltzTraP2 interpolated the bands from 264 k-points that symmetry leaves distinct, and misses further points near the edges by about 1 meV.", "Each mass is that of one parabolic band with as many electrons and the same conductivity or Seebeck coefficient.", "The values without an axis are for grains of all orientations side by side.", "While one sign of carrier conducts, the coefficient depends on how the relaxation time changes with energy, and not on its length. The second set of values has scattering in proportion to the density of states, which in doped crystals missed measurements by more, nearly always falling short, and sometimes had the wrong sign.", "The highest power factor is sought among the dopings of 10¹⁷ to 10²¹ per cm³ that give the coefficient the carriers' own sign, and leave the Fermi level within 0.5 eV of the gap.", "Doping only moves the Fermi level in the static crystal's bands, which is crude at 10²¹ per cm³. Phonon drag and polarons are left out, and whether the crystal can be so doped or so heated isn't calculated.", "The remaining notes are on the crystal's structure and ground state.", "r²SCAN puts Cu's and Ag's filled d levels too high, so such a compound's gap is typically 0.8 to 1.5 eV too narrow, and can close."], "values": {"net_doping_per_cm3": [1e+18, 1e+19, 1e+20, 1e+21], "seebeck_coefficient_microvolt_per_K": {"300 K": [-510, -313, -130, -30], "600 K": [-589, -391, -199, -59], "900 K": [-637, -439, -244, -88]}, "seebeck_coefficient_with_scattering_by_density_of_states_microvolt_per_K": {"300 K": [-475, -280, -108, -14], "600 K": [-557, -360, -170, -31], "900 K": [-601, -404, -209, -48]}, "seebeck_coefficient_by_axis_microvolt_per_K": {"a": {"300 K": [-526, -329, -144, -39], "600 K": [-610, -412, -218, -77], "900 K": [-664, -466, -270, -113]}, "c": {"300 K": [-504, -307, -124, -22], "600 K": [-579, -381, -188, -43], "900 K": [-622, -424, -228, -63]}}, "conductivity_over_relaxation_time_1e18_per_ohm_m_s": {"300 K": [0.035, 0.35, 3.5, 34], "600 K": [0.035, 0.35, 3.5, 34], "900 K": [0.035, 0.35, 3.5, 34]}, "conductivity_over_relaxation_time_by_axis_1e18_per_ohm_m_s": {"a": {"300 K": [0.015, 0.15, 1.6, 23], "600 K": [0.017, 0.17, 1.8, 24], "900 K": [0.019, 0.19, 2.0, 25]}, "c": {"300 K": [0.075, 0.75, 7.3, 54], "600 K": [0.071, 0.71, 6.9, 53], "900 K": [0.066, 0.66, 6.5, 51]}}, "fermi_level_above_the_conduction_band_bottom_eV": {"300 K": [-0.09, -0.03, 0.06, 0.35], "600 K": [-0.23, -0.11, 0.03, 0.34], "900 K": [-0.39, -0.21, -0.01, 0.33]}, "conductivity_mass_in_electron_masses": {"300 K": [0.81, 0.81, 0.8, 0.84], "600 K": [0.81, 0.8, 0.8, 0.84], "900 K": [0.81, 0.81, 0.81, 0.84]}, "seebeck_mass_in_electron_masses": {"300 K": [1.1, 1.1, 1.1, 0.99], "600 K": [1.1, 1.0, 1.0, 1.0], "900 K": [1.0, 1.0, 1.0, 1.0]}, "highest_power_factor_over_relaxation_time_1e10_W_per_m_K2_s": {"300 K": 6.0, "600 K": 15, "900 K": 26}, "doping_at_that_power_factor_per_cm3": {"300 K": 8e+19, "600 K": 2e+20, "900 K": 4e+20}, "seebeck_coefficient_at_that_power_factor_microvolt_per_K": {"300 K": -146, "600 K": -148, "900 K": -134}, "gap_of_these_bands_eV": 2.64}, "structure": {"origin_choice": 2, "cell": {"a": 5.613, "c": 10.589}, "sites": [["Ag", "8c", 0, 0, 0], ["Sr", "4b", 0, 0.25, 0.375], ["O", "8e", 0, 0.25, 0.1464]], "relaxed_in": "r²SCAN", "starting_structure": "a calculated one, made by putting other elements into a structure from the Materials Project or the Crystallography Open Database and relaxing it with the learned potential PET-OMat"}, "ground_state": {"method": "r²SCAN", "program": "dft", "energy_above_hull_meV_per_atom": 49, "magnetic_order": "none"}, "notes_on_the_results": {"notes": ["The bands are r²SCAN's, corrected by a fit to HSE06's own levels at 40 k-points. Near the edges the fit misses a point that is left out of it by about 2 meV, on average.", "The bands have a gap of 2.64 eV, against a gap of 1.77 eV in r²SCAN with spin–orbit coupling.", "Within 0.3 eV of their bottom, the conduction bands have minima at Γ (one valley).", "The remaining notes are on the crystal's structure and ground state.", "The crystal's relaxation began in space group C2/c with 10 atoms in the primitive cell, and ended within 0.03 Å of the higher symmetry of space group I4_1/amd."]}, "run_times": {"this_property": ["r²SCAN+SOC single point with band energies, 5 runs (10 atoms, 60 k-points): from 16 s (bands at 10 k-points) to 33 s (bands at 72 k-points) on 16 vCPUs (Intel Xeon), summing to 2.1 min.", "Gaussian-process model of a hybrid's correction to the bands, 3 runs: 1 s each on 4 vCPUs (Intel Xeon), summing to 3 s.", "HSE06+SOC single point with band energies, 2 runs (10 atoms, 3×3×3 k-mesh, light settings): 97 s (bands at 18 k-points) and 2.4 min (bands at 12 k-points) on 16 vCPUs (Intel Xeon).", "BoltzTraP2, band interpolation and Boltzmann transport (10 atoms, 7 bands, 264 irreducible k-points): 5 s on 4 vCPUs (Intel Xeon).", "BoltzTraP2, band interpolation and search for valleys (10 atoms, 7 bands, 264 irreducible k-points): 3 s on 4 vCPUs (Intel Xeon).", "Together these used 1.7 vCPU-hours."]}}